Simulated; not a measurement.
{"formula": "CrB2", "space_group": "P6/mmm", "property": "sound speeds, the Debye temperature, and rough estimates of the thermal conductivity", "method": {"name": "Christoffel's equation for sound, starting from the crystal as relaxed in PBEsol", "program": "dft", "run_in": "PBEsol", "by_quantity": ["Debye temperature, longitudinal speed of sound, transverse speed of sound: PBEsol, from the elastic constants"], "in_general": "The elastic constants, from strained cells in the ground state's own method, give the speeds and the Debye temperature. Cahill's model gives the conductivity of a glass, and Slack's formula a rough one for the crystal, with no scattering calculated and the anharmonicity guessed from Poisson's ratio. In our test on 51 measured crystals, with r²SCAN's elastic constants, Slack's was typically off by a factor of 2.6, either way. The ground state's own program gives the stresses. Our own scripts fit the elastic constants to them, and apply the published formulas."}, "values": {"longitudinal_sound_speed_of_a_polycrystal_in_km/s": 9.93, "shear_sound_speed_of_a_polycrystal_in_km/s": 6.01, "Debye_mean_of_the_sound_speeds_in_km/s": 6.6, "highest_sound_speed_in_any_direction_in_km/s": 10.83, "lowest_sound_speed_in_any_direction_in_km/s": 5.58, "acoustic_impedance_of_a_polycrystal_in_MRayl": 54.2, "Debye_temperature_from_the_elastic_constants_in_K": 1005, "least_lattice_thermal_conductivity_at_300_K_by_Cahill's_model_in_W/(m_K)": 1.88, "lattice_thermal_conductivity_at_300_K_by_Slack's_formula_in_W/(m_K)": null}, "structure": {"cell": {"a": 2.939, "c": 2.997}, "sites": [["Cr", "1a", 0, 0, 0], ["B", "2d", "1/3", "2/3", 0.5]], "relaxed_in": "PBEsol", "starting_structure": "a measured one from the Crystallography Open Database"}, "notes_on_the_results": {"notes": ["Sound, from the elastic constants by the DFT code's PBEsol: in a polycrystal 9.93 km/s lengthwise and 6.01 in shear, from a bulk modulus of 276 GPa, a shear modulus of 197 GPa and a density of 5.45 g/cm³. Its acoustic impedance is 54.2 MRayl.", "The three waves' speeds in km/s are 10.83, 6.64 and 5.58 along a; 8.69, 5.58 and 5.58 along c. Over all directions they range from 5.58 to 10.83.", "Debye temperature: 1005 K, from a mean speed of 6.60 km/s, which is over the single crystal's directions and weights the slowest waves most.", "Cahill's model gives 1.88 W/(m K) at 300 K for the conductivity that its lattice would have as a glass, which is roughly the least that it could have.", "In PBEsol it is a metal, whose electrons carry and scatter heat, so Slack's estimate is left out."]}, "run_times": {"this_calculation": ["PBEsol relaxation in a fixed cell for the elastic constants, 7 runs (12 atoms, 3,588 k-points, spin-polarised): from 41 s (3 steps) to 6.2 min (6 steps) on 16 vCPUs, summing to 24 min."]}}